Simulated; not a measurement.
{"formula": "Be2Ge2As3P", "space_group": "C2", "property": "point defect", "of": {"defect": "P vacancy"}, "method": {"name": "DD-RSH-CAM supercell at one k-point, with the atoms held where r²SCAN left them after a search in PBEsol, and corrected for its size", "program": "VASP 6.6.1, with our DFT code for the band gap and the permittivities, and pydefect 0.10.1 for the correction", "known_error": "Seven anion vacancies' levels were 0.2 eV from measured ones on average."}, "notes": ["Charges from +3 to −1 were calculated, in a supercell of 48 atoms whose images lie 10.0 Å apart. There, at one mean-value k-point, away from Γ, VASP relaxed twelve defect structures with PBEsol, and then, with r²SCAN, the best at each charge that the defect held. A relaxation stops, often at its first step in the second functional, once it is predicted to gain under 4 meV more in the first or 8 meV in the second, and that gain is counted. One that runs out of steps may have up to 50 meV left. The size correction (after Kumagai and Oba) uses a static permittivity of 11.7 to 12.0 by axis."], "caution": "Some of these results are doubtful; see the notes after them.", "structure": {"cell": {"a": 11.984, "b": 5.35, "c": 5.342, "beta": 116.46}, "sites": [["Be", "4c", 0.1216, 0, 0.8631], ["Ge", "4c", 0.1235, 0.4864, 0.379], ["As", "2a", 0, 0.7696, 0], ["As", "4c", 0.2501, 0.2428, 0.2199], ["P", "2b", 0, 0.2189, 0.5]], "relaxed_in": "r²SCAN", "starting_structure": "a calculated one from the Open Quantum Materials Database"}, "values": {"host_band_gap_eV": 1.34, "stable_charges": [1, 0, -1], "transition_levels": [{"charges": "+1/0", "above_valence_band_eV": 0.38, "below_conduction_band_eV": 0.96}, {"charges": "0/-1", "above_valence_band_eV": 0.76, "below_conduction_band_eV": 0.58}]}, "ground_state": {"method": "r²SCAN", "program": "our DFT code", "energy_above_hull_meV_per_atom": 3, "magnetic_order": "none"}, "notes_on_the_results": {"notes": ["VASP then ran DD-RSH-CAM on three of the defect's structures and on the perfect cell, with the atoms held. Those are the states that were stable in r²SCAN or might become so, and the hybrid hasn't tested any other charge. The valence-band top is the perfect cell's highest level, moved by r²SCAN's step from its k-point to the true top, and the gap of 1.3 eV is DD-RSH-CAM's by our DFT code. DD-RSH-CAM's share of exact exchange falls from 100% at short range to 9% at long range, which is the inverse of the crystal's electronic permittivity, and is half way between at 0.4 Å.", "As the Fermi level rises through the gap, the defect's charge goes from +1 to 0, then −1. (+1/0) lies 0.38 eV above the valence-band top and 0.96 eV below the conduction-band bottom. (0/−1) lies 0.76 eV above the valence-band top and 0.58 eV below the conduction-band bottom.", "Counting from the valence-band top, the study from r²SCAN's energies, in HSE06's gap of 1.3 eV, has (+1/0) at 0.27 eV; (0/−1) at 0.69 eV. That puts (+1/0) 1.05 eV and (0/−1) 0.64 eV below HSE06's conduction-band bottom. Not all of that study's levels are settled.", "At a charge of +1, its 2 nearest Be (at first 2.18 Å away) move about 0.4 Å outwards, and its 2 nearest Ge (at first 2.35 Å away) move about 0.25 Å inwards. At a charge of 0, with one unpaired electron and 65% of the atoms' spin on two Ge and two As, its 2 nearest Be (at first 2.18 Å away) move about 0.3 Å outwards, and its 2 nearest Ge (at first 2.35 Å away) move about 0.3 Å inwards. At a charge of −1, its 2 nearest Be (at first 2.18 Å away) move about 0.25 Å outwards, and its 2 nearest Ge (at first 2.35 Å away) move about 0.35 Å inwards.", "The remaining notes are on the crystal's structure and ground state.", "At its size, the gap in r²SCAN is typically 20 to 40% too narrow, by our tests, and can be under half the real one."]}, "run_times": {"this_property": ["Our DFT code, r²SCAN DFPT permittivity and Born charges with their ground state (8 atoms, 128 k-points, 432-point k-mesh for the density and further k-points of its own for the field's response): 83 s on 16 vCPUs (AMD EPYC).", "Our DFT code, RPA@r²SCAN dielectric matrix at one q-point with its ground state (8 atoms, 4 k-points, 640 empty bands, 150 eV screening cutoff): 9 s on 16 vCPUs (AMD EPYC).", "Our DFT code, DD-RSH-CAM single point (8 atoms, 5×5×5 k-mesh): 82 s on 16 vCPUs (AMD EPYC).", "Our DFT code, DD-RSH-CAM's screened stand-in single point with band energies (8 atoms, 5×5×5 k-mesh, bands at 3 k-points): 2.3 min on 16 vCPUs (AMD EPYC).", "Our DFT code, r²SCAN single point (8 atoms, 60 k-points): 11 s on 4 vCPUs (AMD EPYC).", "Our DFT code, HSE06 single point with band energies (8 atoms, 5×5×5 k-mesh, bands at 3 k-points): 99 s on 16 vCPUs (AMD EPYC).", "Our DFT code, r²SCAN single point with band energies (8 atoms, 135 k-points, bands at 4 k-points): 16 s on 4 vCPUs (AMD EPYC).", "Our DFT code, r²SCAN DFPT Γ-point phonons, permittivity and Born charges with their ground state (8 atoms, 128 k-points, 432-point k-mesh for the density and further k-points of its own for the field's response): 1.8 min on 16 vCPUs (AMD EPYC).", "pydefect, finite-size charge corrections, 13 runs: 2 to 3 s each on 4 vCPUs (AMD EPYC), summing to 27 s.", "Its runs, timed or not, include those on the perfect crystal, and the semilocal search for the defect's structures."]}}